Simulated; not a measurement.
{"formula": "NbRh5Pt6", "space_group": "Immm", "property": "optical response and colour of a metal", "method": {"name": "r²SCAN", "program": "dft", "known_error": "In our tests on 21 metals, its reflectance near 633 nm missed the measured one by 4 percentage points in the median, but by 19 to 28 in copper, TiN and AuAl₂, and in an earlier test by 38 in VN."}, "notes": ["The spectrum is that of independent particles, without local fields or spin–orbit coupling. The free electrons' damping isn't calculated, but taken as 0.1 eV. The transitions between bands are smeared by 0.1 eV, and their lifetimes, which would smooth peaks and dips, are left out.", "A reflectance is a flat surface's at normal incidence, and the colour is that of its mirror reflection in daylight. They and ε are means over polarisations. The film is free-standing and has that mean ε, and the sunlight is AM1.5G. The sphere is far smaller than the wavelength, and a value for a range is a mean over photon energy.", "The lowest plasmon is taken as the first energy at which ε₁ rises through zero with an ε₂ under 2, or under 5 if that zero is sharp."], "structure": {"cell": {"a": 3.88, "b": 7.848, "c": 11.639}, "sites": [["Nb", "2a", 0, 0, 0], ["Rh", "2d", 0.5, 0, 0.5], ["Rh", "4i", 0, 0, 0.3391], ["Rh", "4j", 0.5, 0, 0.1621], ["Pt", "4h", 0, 0.2531, 0.5], ["Pt", "8l", 0, 0.2487, 0.1677]], "relaxed_in": "r²SCAN", "starting_structure": "a calculated one from the Alexandria database"}, "values": {"unscreened_plasma_energy_of_free_electrons_eV": 4.29, "least_unscreened_plasma_energy_over_polarisations_eV": 3.97, "polarisation_of_plasmon_and_onset": "along b", "lowest_plasmon_eV": null, "interband_onset_eV": null, "reflectance_percent": {"450 nm": 71, "550 nm": 71, "633 nm": 71, "650 nm": 72}, "permittivity_at_633_nm": {"ε1": -17, "ε2": 33}, "interband_ε2": {"0.5 eV": 216, "0.75 eV": 120, "1 eV": 74, "1.25 eV": 56, "1.5 eV": 44, "2 eV": 32, "3 eV": 18, "5 eV": 6.1}, "plasmonic_quality_−ε1/ε2_at_633_nm": 0.52, "colour_CIELAB": {"L*": 88, "a*": 0, "b*": 0, "C*": 0}, "sunlight_absorbed_by_an_opaque_piece_percent": 24, "daylight_through_a_10_nm_film_percent": 11, "width_of_hyperbolic_range_eV": 0.0, "absorption_of_a_small_sphere_in_water_um2_per_um3": {"400 to 700 nm": 8.6, "700 to 1350 nm": 2.3}, "mean_interband_ε2_from_800_to_2500_nm": 91}, "ground_state": {"method": "r²SCAN", "program": "dft", "energy_above_hull_meV_per_atom": 50, "magnetic_order": "none"}, "notes_on_the_results": {"notes": ["The free electrons' plasma energy is 4.29 eV (4.2 along a, 4.7 along b and 4.0 along c). The plasmon is given for light polarised along b, where the crystal conducts best. That polarisation's ε₁ first rises through zero at 8.54 eV, but with an ε₂ of 2.8 that is too damped to count as a plasmon. With such a loss a zero counts only if its width is under a fifth of its energy, and this one's width is 7.82 eV. That polarisation has no plasmon up to 24 eV.", "For light polarised along b, the ε₂ of the transitions between bands is already over 1 at 0.3 eV, the lowest energy that is looked at, so no onset is given.", "At 633 nm, depending on the polarisation, it reflects 71% along a, 70% along b and 73% along c, a contrast of 3 points.", "The absorption of a small sphere of it in water has no strong, clear peak between 0.5 and 5 eV, but rises to 76 μm² per μm³ by 5 eV. The sphere's plasmon needs ε₁ near −3.5 and a small ε₂."]}, "run_times": {"this_property": ["r²SCAN single point with independent-particle optics (12 atoms, 324 k-points, 162-point k-mesh for the optics, 220 bands, k·p interpolation between the k-points): 4.2 min on 4 vCPUs (Intel Xeon)."]}}